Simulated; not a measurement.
{"film": "amorphous In–Ga–Zn oxide (In:Ga:Zn = 3:1:1)", "defect": "one added H", "method": "Plane-wave PAW DFT in VASP 6.6.1, with the potentials In_d, Ga_d_GW, Zn, O and H, at 450 eV, in a periodic amorphous cell of about 72 metal atoms, made self-consistent at the one k-point (¼, ¼, ¼). Each run begins with a rough one in PBEsol, which in a charged cell gives a BRMIX warning, as it starts from neutral atoms. Every run is a single point at a structure that r²SCAN relaxed in our DFT code, in a cell that a learned potential had quenched. A defect's structure is a minimum from a search about one site. It needn't be the lowest there, nor its charge the stable one. The cell has one defect for about 100 O, and a uniform background cancels any charge. Its O are matched to the perfect film's by the least movement, which also names any vacant site, and a distance from the defect is from the nearest of that site and its H. r²SCAN and LAK are meta-GGAs, and HSE06 is a screened hybrid. A quadrupole coupling, as NMR sees it, is C_Q = eQV_zz/h, where V_zz is the largest principal value in size of the electric field gradient at the nucleus, with the atoms at rest and no spin. η is that tensor's asymmetry, from 0 to 1, and near 1 the sign of C_Q means little. Q is 2.85783 for ²H, −25.58 for ¹⁷O, 772 for ¹¹⁵In, 107 for ⁷¹Ga and 122 for ⁶⁷Zn, in mb (Pyykkö, Mol. Phys. 116, 1328, 2018), the last good to 8%. The cores are frozen, so their polarisation is left out. The atoms described are any H, any hydroxyl's O, the nearest metal to any H on metal and, where electrons are trapped, the nearby metal or pair of metals whose spheres gain most s electrons in r²SCAN. Beside an H, those must also match the metals that hold the electrons in our DFT code. If that leaves no O or no metal, the most changed one is added, which is that within 4 Å whose 1s level the defect moves most, up or down. In, Ga and Zn count as bonded to O within 2.65, 2.35 and 2.5 Å, and to H within 2.45, 2.2 and 2.25, and H to O within 1.3.", "film's_making": "The film is modelled by 8 cubic, periodic and stoichiometric cells of 168 atoms, with no surface and no hydrogen of their own. A learned potential cooled each from a melt, at 10 K/ps from 1,900 to 700 K, at no pressure. r²SCAN relaxed the cells to zero pressure, though a cube keeps a shear stress of about 1 GPa, and aged them: it put a vacancy (neutral, and +2) or a proton at each O, or a hydride beside each metal atom, relaxed, undid that and relaxed again, and kept any form that was over 0.04 eV lower with no O–O or metal–metal bond. A wider search can still find lower ones. A sputtered or ALD film isn't made so, and its structure may differ.", "known_errors": "Against PySCF's r²SCAN with all electrons in 11 small molecules, the gradients at In, Ga and Zn were on average 10 to 12% too small with the usual potentials, and 2 to 4% with semicore ones, which free the next s and p shells. With either they were about 4% too small at O, and 3% too large at H. In four cells of amorphous InGaZnO₄, semicore potentials raised In's by 10%, Ga's by 9% and Zn's by 4%. No value here is corrected for that. In five defects' cells with the usual potentials, a cutoff of 600 eV or four k-points moved an element's in r²SCAN by under 1% on average. No larger cell was tried, and no second code has repeated a film.", "lab_check": "Against seven measured couplings of Zn, Ga and O in crystalline oxides and hydroxides, r²SCAN's median miss was 20%, which misses our bar of 15%, LAK's 20% and HSE06's 18%. r²SCAN's were 20 to 26% too small at three Ga, 43% at the one Zn, and up to 17% too large at three O. With semicore potentials, which we tried afterwards, its median miss was 18%. We found none at In or H, or in a film.", "series": "Quadrupole couplings: added H atoms in amorphous In–Ga–Zn oxide (In:Ga:Zn = 3:1:1)", "cell": {"name": "cell 8, site 123", "atoms_with_no_defect": "In42 Ga14 Zn14 O98", "side_Å": 12.97, "film's_density_g/cm³": 6.27}, "charge": "+1", "hydrogen_is": "a hydroxyl", "atoms_within_4_Å_of_the_defect_or_described_below,_by_their_numbers_in_this_cell,_xyz_in_Å": "H 168: 0.00 0.00 0.00; O 83: 0.67 0.23 0.65; O 129: 0.05 1.46 -1.91; In 11: 1.69 1.69 -0.76; Ga 52: -0.05 -0.23 -2.56; O 70: -2.05 1.39 0.78; In 35: -0.29 1.93 1.80; In 7: 0.34 -1.38 2.24; In 18: -2.66 -0.60 -0.04; O 124: -1.55 -1.11 -1.97; O 89: -1.71 -1.28 1.74; O 125: 1.56 -1.03 -2.08; O 145: 0.11 0.49 3.33; O 78: 1.38 3.04 0.81; O 123: 3.47 0.52 -0.36; Ga 46: 1.91 -2.81 -1.53; O 75: 0.19 -3.51 -1.41; O 94: 2.47 -1.41 2.61; O 99: 0.09 -3.50 1.64; O 164: 2.80 -2.84 0.11", "nuclei": [{"nucleus": "²H of atom 168", "is": "a hydroxyl's H", "neighbours_(and_how_many_O_each_metal_has)": "nearest O at 0.967 and 2.41 Å; its O has In at 2.27 Å (5 O), In at 2.28 Å (5 O), In at 2.29 Å (6 O)", "C_Q_MHz": {"r²SCAN": 0.302, "LAK": 0.303, "HSE06": 0.305}, "η": {"r²SCAN": 0.04, "LAK": 0.04, "HSE06": 0.04}}, {"nucleus": "¹⁷O of atom 83", "is": "a hydroxyl's O", "neighbours_(and_how_many_O_each_metal_has)": "In at 2.27 Å (5 O), In at 2.28 Å (5 O), In at 2.29 Å (6 O); H at 0.967 Å", "from_the_defect_Å": 0.97, "in_the_perfect_film": "In at 2.10 Å (5 O), In at 2.12 Å (5 O), In at 2.16 Å (6 O)", "moved_from_there_Å": 0.07, "in_the_perfect_film_in_r²SCAN": {"C_Q_MHz": 4.78, "η": 0.68}, "C_Q_MHz": {"r²SCAN": -6.31, "LAK": -6.7, "HSE06": -6.24}, "η": {"r²SCAN": 0.46, "LAK": 0.41, "HSE06": 0.48}}, {"nucleus": "¹¹⁵In of atom 35", "is": "the most changed metal within 4 Å", "neighbours": "O at 2.06, 2.10, 2.14, 2.24 and 2.27 Å; nearest metal Zn at 3.22 Å", "from_the_defect_Å": 2.65, "in_the_perfect_film": "O at 2.08, 2.12, 2.13, 2.16 and 2.30 Å; nearest metal In at 3.10 Å", "moved_from_there_Å": 0.09, "in_the_perfect_film_in_r²SCAN": {"C_Q_MHz": -246, "η": 0.45}, "C_Q_MHz": {"r²SCAN": -196, "LAK": -193, "HSE06": -208}, "η": {"r²SCAN": 0.21, "LAK": 0.21, "HSE06": 0.2}}], "other_atoms_within_4_Å": {"columns": "the atom (and its neighbours), its distance from the defect in Å, C_Q in MHz in the perfect film in r²SCAN, the same here in r²SCAN, LAK and HSE06, and η here in r²SCAN", "rows": ["O 129 (InGa) 2.41 5.10 4.69 4.36 4.96 0.68", "In 11 (5 O) 2.51 -195 210 207 223 0.97", "Ga 52 (4 O) 2.57 -14.4 -10.4 -10.4 -10.9 0.06", "O 70 (In3) 2.59 6.24 6.60 6.09 6.92 0.20", "In 7 (6 O) 2.66 159 155 153 164 0.76", "In 18 (6 O) 2.72 222 173 171 183 0.80", "O 124 (In3Ga) 2.74 2.27 2.33 2.22 2.40 0.56", "O 89 (In2Zn2) 2.75 2.55 2.94 2.76 3.10 0.50", "O 125 (InGa2) 2.80 5.08 5.11 4.76 5.33 0.42", "O 145 (In3Zn) 3.37 -1.44 -1.20 -1.15 -1.31 0.58", "O 78 (In3Zn) 3.44 1.69 1.89 1.78 2.02 0.33", "O 123 (In4) 3.53 2.69 -2.88 -2.75 -3.01 0.81", "Ga 46 (4 O) 3.73 13.8 12.7 12.9 13.2 0.65", "O 75 (In2GaZn) 3.79 -4.14 -4.16 -3.93 -4.35 0.42", "O 94 (In3) 3.86 5.15 5.35 4.93 5.69 0.36", "O 99 (In2Zn2) 3.87 2.36 2.49 2.28 2.64 0.27", "O 164 (InGaZn) 3.99 4.98 5.19 4.92 5.33 0.35"]}, "run_times": ["r²SCAN ground state, with core levels and field gradients, in VASP, 2 runs (168 to 169 atoms): 690 to 696 s each on 16 vCPUs (AMD EPYC).", "LAK ground state, with core levels and field gradients, in VASP (169 atoms): 745 s on 16 vCPUs (Intel Xeon).", "HSE06 ground state, with core levels and field gradients, in VASP (169 atoms): 4,792 s on 16 vCPUs (Intel Xeon)."]}